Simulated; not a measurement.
{"title": "Ligand's removal by a hydrogen atom, on α-cristobalite SiO₂(101) with 4.9 single silanols per nm²: first AlMe₂Cl monomer binds at O–H and loses Me as CH₄; and in this step an H atom takes the grafted group's Cl, as HCl", "sort": "ligand's removal by a hydrogen atom", "process": "Steps of this sort occur in a plasma's half-cycle of atomic layer deposition. These molecules and this surface are one of many combinations that were calculated for comparison, and need not be a working process.", "equation": "O–AlMeCl* + H → O–AlMe* + HCl", "notation": "A star marks what is bound to the surface. The atoms before a grafted atom count the surface's hydrogens that its ligands have taken, and it may be bonded to more. Me is methyl.", "surface": "α-cristobalite SiO₂(101) with 4.9 single silanols per nm², carrying the product of O–H* + AlMe₂Cl → O–AlMeCl* + CH₄. Its Al atom is bonded to one O and one OH of the face's own", "molecules": ["AlMe₂Cl, chlorodimethylaluminium (DMAC)", "H, hydrogen atom", "HCl, hydrogen chloride"], "series": [{"series": "on several surfaces: first AlMe₂Cl monomer binds at X–H and loses Me as CH₄; and in this step an H atom takes the grafted group's Cl, as HCl", "what_changes": "the surface", "here": "α-cristobalite SiO₂(101) with 4.9 single silanols per nm²"}, {"series": "on α-cristobalite SiO₂(101) with 4.9 single silanols per nm²: first AlMe₂L binds at O–H and loses Me as CH₄; and in this step an H atom takes the grafted group's L, as HL", "what_changes": "the ligand L", "here": "Cl"}, {"series": "on α-cristobalite SiO₂(101) with 4.9 single silanols per nm²: first AlMe₂Cl monomer binds at O–H and loses Me as CH₄; and in this step an H atom takes the grafted group's L, as HL", "what_changes": "which ligand L reacts", "here": "Cl"}], "method": {"slab": "The slab was cut from the bulk crystal, with two sheets of tetrahedra. Its lowest layers are held at the bulk's places, and their cut bonds are capped with H. Its top was annealed with the learned potential PET-MAD-S 1.6, and r²SCAN+rVV10 then chose among several forms. The cell has r²SCAN+rVV10's own lattice constants. For this record DFT relaxed all but the 40 held atoms of the slab's 117 (AlSi₃₂CH₁₈O₆₄Cl), in a periodic cell of 12.86 by 12.86 Å at 99° (1.63 nm²) that is 22.5 Å high. Any DFT that went into making the slab beforehand, as for its lattice constants, was done in our DFT code, another plane-wave PAW code.", "dft": "Plane-wave PAW DFT in VASP 6.6.1, with a cutoff of 500 eV, the Γ point alone, Gaussian smearing of 0.01 eV and a dipole correction. Each gas is one molecule in a box, at the same cutoff. The PAW datasets are VASP's Al, C_GW_new, Cl_h, H_GW, O_GW_new and Si, whose projectors are applied in real space on slabs. Structures were converged on r²SCAN+rVV10's own forces, to 0.03 eV/Å unless a doubt says otherwise, by our optimiser, in which a learned potential only chooses the next point. Each energy is then a single point from a fresh start, with its total moment held at a whole number. Where a closed shell on a slab had orbitals that polarise easily, or a narrow gap, a start with opposed moments was tried too, and a triplet if that won, if the gap was narrow or, in r²SCAN+rVV10, if one atom had filled and empty levels close together. A molecule with a small gap was tried at other total moments. Other methods began from r²SCAN+rVV10's moments, and on a slab kept an open shell's total. The lowest state is given, and that search can miss a lower one. The values in HSE06-D3(BJ), rev-vdW-DF2 and RPBE are such single points on r²SCAN+rVV10's structures, and not those methods' own minima or saddles. RPBE has no dispersion term, so can put a state that dispersion binds, as it does a large adsorbed molecule, far too high. Short launches in RPBE start each run, seed its spins, and print the charges of r²SCAN+rVV10's orbitals, which they then hold still. Their energies and forces, of which VASP can warn, aren't used.", "search": "The radical was set down by rule at the most open site, and the path was sought in DFT from there, with no wider search. Each saddle has a negative curvature in DFT, and was followed down on both sides. Another path, or another reaction altogether, may exist.", "zero_point_terms": "They are harmonic, from the vibrations of 10 atoms at and around the reacting bonds, with all the others held. Each is for r²SCAN+rVV10's own states, and needn't suit a method whose value is between others. DFT's are from central differences of 0.03 Å, which soften the turning of an X–H, so that a free H₂'s or HF's reads up to about 200i cm⁻¹. "}, "known_errors": ["This sort of step hasn't been checked against measurements. Where 17 of our saddles' energies from the gas were set against experiments, mostly for small molecules on silicon and metals, r²SCAN+rVV10 was off by 0.38 eV on average (70% of their mean size), and too low in 16. On the same structures the error was 0.30 eV (55%) in rev-vdW-DF2, 0.28 eV (51%) in RPBE. These checks, and any counts of repeated searches, are from calculations in our DFT code, another code. On our DFT code's structures for 81 cases, VASP's barriers and energies differed from that code's by a mean 0.016 eV in r²SCAN+rVV10 (1.4% of their mean size), by 0.009 eV or less in HSE06-D3(BJ) and RPBE (under 1%), and by 0.031 eV in rev-vdW-DF2 (3%). In the 38 quickest of 64 cases that were repeated whole, r²SCAN+rVV10's values differed by a median 0.013 eV (1%). But three of those searches ended with another path or site, and had values up to fourfold, or 1.5 eV, apart.", "In our DFT code, a finer k-mesh moved barriers and reaction energies by under 0.01 eV on average (under 1%), and by 0.17 eV at most.", "Energies are electronic ones, extrapolated to no smearing, with no zero-point, thermal or entropy terms and no spin–orbit coupling. They hold for this slab and coverage, and the slab's size wasn't varied for this case."], "reacting_bonds": {"site_and_mechanism": "at the ligand's Cl", "bonds_to_form": ["H118–Cl117"], "bonds_free_to_break_or_stay": ["Al112–Cl117"]}, "outcome": "One saddle was found on the path. The path's largest rise is from intermediate 1 to the products apart.", "values": [{"quantity": "barrier", "definition": "The energy of the saddle less that of intermediate 1.", "eV": {"r²SCAN+rVV10": 1.07, "HSE06-D3(BJ)": 1.1, "rev-vdW-DF2": 0.82, "RPBE": 0.8}, "agreement": "The slab's 3 methods with dispersion span 0.28 eV, or 26% of r²SCAN+rVV10's value.", "zero_point_term_to_add_eV": {"r²SCAN+rVV10": 0.06}}, {"quantity": "saddle's energy from the gas", "definition": "The energy of the saddle less that of the reactants apart. It's negative where the saddle lies below the gas's level.", "eV": {"r²SCAN+rVV10": 0.98, "HSE06-D3(BJ)": 1.06, "rev-vdW-DF2": 0.73, "RPBE": 0.88}, "agreement": "The slab's 3 methods with dispersion agree on the sign, and span 0.33 eV, or 34% of r²SCAN+rVV10's value. RPBE, without dispersion, has the same sign as r²SCAN+rVV10.", "zero_point_term_to_add_eV": {"r²SCAN+rVV10": 0.1}}, {"quantity": "reverse barrier", "definition": "The energy of the saddle less that of the path's end.", "eV": {"r²SCAN+rVV10": 0.26, "HSE06-D3(BJ)": 0.35, "rev-vdW-DF2": 0.23, "RPBE": 0.34}, "agreement": "The slab's 3 methods with dispersion span 0.12 eV, or 46% of r²SCAN+rVV10's value.", "zero_point_term_to_add_eV": {"r²SCAN+rVV10": -0.07}}, {"quantity": "largest rise", "definition": "Each method's own largest rise from one state to a later one, between the reactants and the products, among the states that it calculated. In r²SCAN+rVV10 it's from intermediate 1 to the products apart.", "eV": {"r²SCAN+rVV10": 1.12, "HSE06-D3(BJ)": 1.1, "rev-vdW-DF2": 0.87, "RPBE": 0.88}, "agreement": "The slab's 3 methods with dispersion span 0.25 eV, or 22% of r²SCAN+rVV10's value.", "zero_point_term_to_add_eV": {"r²SCAN+rVV10": 0.08}}, {"quantity": "adsorption energy", "definition": "The energy of intermediate 1 less that of the reactants apart. It's negative where the gas binds, before it reacts. That state is only where the aimed path led, and no other place was searched.", "eV": {"r²SCAN+rVV10": -0.09, "HSE06-D3(BJ)": -0.04, "rev-vdW-DF2": -0.08, "RPBE": 0.08}, "agreement": "The slab's 3 methods with dispersion agree on the sign, and span 0.05 eV. RPBE, without dispersion, has the opposite sign to r²SCAN+rVV10.", "zero_point_term_to_add_eV": {"r²SCAN+rVV10": 0.03}}, {"quantity": "reaction energy", "definition": "The energy of the products apart less that of the reactants apart. It's negative where the step releases energy. The surface after was relaxed from this path's end, and may not be in its lowest form.", "eV": {"r²SCAN+rVV10": 1.03, "HSE06-D3(BJ)": 1.04, "rev-vdW-DF2": 0.79, "RPBE": 0.53}, "agreement": "The slab's 3 methods with dispersion agree on the sign, and span 0.25 eV, or 24% of r²SCAN+rVV10's value. RPBE, without dispersion, has the same sign as r²SCAN+rVV10.", "zero_point_term_to_add_eV": {"r²SCAN+rVV10": 0.12}}, {"quantity": "reaction energy before anything leaves", "definition": "The energy of the path's end less that of the reactants apart.", "eV": {"r²SCAN+rVV10": 0.72, "HSE06-D3(BJ)": 0.71, "rev-vdW-DF2": 0.51, "RPBE": 0.53}, "agreement": "The slab's 3 methods with dispersion agree on the sign, and span 0.21 eV, or 29% of r²SCAN+rVV10's value. RPBE, without dispersion, has the same sign as r²SCAN+rVV10.", "zero_point_term_to_add_eV": {"r²SCAN+rVV10": 0.16}}, {"quantity": "desorption energy of what leaves", "definition": "The energy of the products apart less that of the path's end. It includes the surface's relaxation afterwards, and no barrier to it was searched for.", "eV": {"r²SCAN+rVV10": 0.31, "HSE06-D3(BJ)": 0.33, "rev-vdW-DF2": 0.28, "RPBE": -0.01}, "agreement": "The slab's 3 methods with dispersion agree on the sign, and span 0.05 eV, or 16% of r²SCAN+rVV10's value.", "zero_point_term_to_add_eV": {"r²SCAN+rVV10": -0.05}}], "rate_constants": {"about": "log₁₀ of rates in s⁻¹ over one saddle at one site, by harmonic transition-state theory. Each takes its method's energies, and r²SCAN+rVV10's quantum vibrations of the atoms that the zero-point terms cover, with those under 50 cm⁻¹ raised to that. The spread is that of the methods with dispersion. It isn't the whole error, since tunnelling, other paths, anharmonic motion and the other atoms' entropy are left out. None is given where a barrier is too low for the theory, or from a molecule that the method binds by under 3kT. They haven't been checked against measurements, and aren't rates of growth or etching.", "tables": [{"of": "From the gas over the saddle. It's for a free site and an ideal gas at 1 Torr, and holds while adsorbed molecules mostly desorb again. None is given where they would mostly fill the site.", "rates": [{"celsius": 100, "log10_per_second": {"r²SCAN+rVV10": -8.7, "HSE06-D3(BJ)": -9.8, "rev-vdW-DF2": -5.4, "RPBE": -7.3}, "spread_in_decades": 4.4}, {"celsius": 200, "log10_per_second": {"r²SCAN+rVV10": -5.7, "HSE06-D3(BJ)": -6.5, "rev-vdW-DF2": -3.1, "RPBE": -4.6}, "spread_in_decades": 3.4}, {"celsius": 300, "log10_per_second": {"r²SCAN+rVV10": -3.7, "HSE06-D3(BJ)": -4.4, "rev-vdW-DF2": -1.6, "RPBE": -2.9}, "spread_in_decades": 2.8}, {"celsius": 400, "log10_per_second": {"r²SCAN+rVV10": -2.4, "HSE06-D3(BJ)": -3.0, "rev-vdW-DF2": -0.5, "RPBE": -1.6}, "spread_in_decades": 2.5}]}, {"of": "Backwards from the path's end over the saddle. The molecule can desorb instead, so this doesn't rank gases by how readily they react.", "rates": [{"celsius": 100, "log10_per_second": {"r²SCAN+rVV10": 9.5, "HSE06-D3(BJ)": 8.3, "rev-vdW-DF2": 9.9, "RPBE": null}, "spread_in_decades": 1.6}, {"celsius": 200, "log10_per_second": {"r²SCAN+rVV10": 10.0, "HSE06-D3(BJ)": 9.1, "rev-vdW-DF2": 10.4, "RPBE": null}, "spread_in_decades": 1.3}, {"celsius": 300, "log10_per_second": {"r²SCAN+rVV10": 10.4, "HSE06-D3(BJ)": 9.6, "rev-vdW-DF2": 10.7, "RPBE": null}, "spread_in_decades": 1.1}, {"celsius": 400, "log10_per_second": {"r²SCAN+rVV10": 10.6, "HSE06-D3(BJ)": 10.0, "rev-vdW-DF2": 10.9, "RPBE": null}, "spread_in_decades": 0.9}]}]}, "notes": ["Where two minima follow each other on the path, the saddle between them wasn't located. They can differ in conformation or in bonding.", "A separate search over sites and conformers found no product of this equation alone that lies more than 0.05 eV below this path's.", "HSE06-D3(BJ)'s exact exchange is on VASP's coarser grid (PRECFOCK = Fast). "], "states": {"about": "All of these are r²SCAN+rVV10's, unless a key names another method. An atom's number is its place in the cell, and a bonded neighbour is any atom within about 1.3 times the sum of the covalent radii, which at a saddle can be a mere contact. Energies count from the surface before the step, with any arriving gas far away. An imaginary wavenumber is from DFT's curvature along a direction that the optimiser's model gave, so its size is roughly a lower limit. Stiff vibrations are the harmonic ones above 1300 cm⁻¹, of the atoms around the reacting bonds alone. An atom's moment is that within its Voronoi cell. A slab's gap and edges are those of the whole thin slab at its k-points, surface states and underside included, so they aren't the material's own. Where a molecule has no bound empty level, its LUMO is a state of its box. The dipole is the whole cell's, and is positive where its positive end is on top. Bader's charges are from VASP's smooth valence density, in basins that critic2 found, and in tests lay up to 0.23 e from those of our DFT code (about 6% of Si's, and 10% of H's). ", "in_order": [{"state": "the surface before the step", "is": "a minimum", "lengths_Å": {"Al112–Cl117": 2.15}, "stiff_vibrations_per_cm": [1439, 1440, 3009, 3088, 3089, 3500], "bonded_neighbours_Å": {"Al112": "O98 1.73, O105 1.96, C113 1.93, Cl117 2.15", "Cl117": "Al112 2.15"}, "bader_charges_e": {"Al112": 2.4, "Cl117": -0.8}, "gap_eV": {"r²SCAN+rVV10": 5.51, "HSE06-D3(BJ)": 6.39}, "band_edges_from_the_vacuum_eV": {"r²SCAN+rVV10": {"highest_filled": -7.32, "lowest_empty": -1.81}, "HSE06-D3(BJ)": {"highest_filled": -7.99, "lowest_empty": -1.6}}, "dipole_e_Å": -0.31}, {"state": "the arriving gas", "is": "an atom of H", "bonded_neighbours_Å": {"H118": "none"}, "bader_charges_e": {"H118": 0.0}, "moments_muB": {"molecule": 1.0, "H118": 1.0}}, {"state": "the path's start", "is": "a minimum", "energy_eV": -0.05, "lengths_Å": {"H118–Cl117": 3.36, "Al112–Cl117": 2.16}}, {"state": "intermediate 1", "is": "a minimum", "energy_eV": -0.09, "lengths_Å": {"H118–Cl117": 3.13, "Al112–Cl117": 2.15}, "stiff_vibrations_per_cm": [1438, 1440, 3010, 3085, 3089, 3515], "bonded_neighbours_Å": {"Al112": "O98 1.73, O105 1.96, C113 1.93, Cl117 2.15", "Cl117": "Al112 2.15", "H118": "none"}, "bader_charges_e": {"Al112": 2.4, "Cl117": -0.8, "H118": 0.01}, "moments_muB": {"cell": 1.0, "H118": 0.95}, "gap_eV": {"r²SCAN+rVV10": 4.54, "HSE06-D3(BJ)": 6.11}, "dipole_e_Å": -0.28}, {"state": "the saddle", "is": "a saddle", "energy_eV": 0.98, "lengths_Å": {"H118–Cl117": 1.4, "Al112–Cl117": 2.76}, "angles_deg": {"Al112–Cl117–H118": 165}, "stiff_vibrations_per_cm": [1433, 1439, 1589, 3000, 3079, 3099, 3535], "bonded_neighbours_Å": {"Al112": "O98 1.74, O105 1.99, C113 1.95, Cl117 2.76", "Cl117": "H118 1.40, Al112 2.76", "H118": "Cl117 1.40"}, "bader_charges_e": {"Al112": 1.99, "Cl117": -0.51, "H118": 0.15}, "moments_muB": {"cell": 1.0, "Al112": 0.41, "H118": 0.28, "Cl117": 0.11}, "gap_eV": {"r²SCAN+rVV10": 1.92, "HSE06-D3(BJ)": 2.15}, "dipole_e_Å": -0.2}, {"state": "the path's end", "is": "a minimum", "energy_eV": 0.72, "lengths_Å": {"H118–Cl117": 1.29, "Al112–Cl117": 4.17}, "stiff_vibrations_per_cm": [1434, 1441, 2732, 2992, 3074, 3099, 3677], "bonded_neighbours_Å": {"Al112": "O98 1.74, O105 2.03, C113 1.96", "Cl117": "H118 1.29", "H118": "Cl117 1.29"}, "bader_charges_e": {"Al112": 1.71, "Cl117": -0.38, "H118": 0.35}, "moments_muB": {"cell": 1.0, "Al112": 0.51, "H109": 0.23}, "gap_eV": {"r²SCAN+rVV10": 2.13, "HSE06-D3(BJ)": 2.51}, "dipole_e_Å": -0.19}, {"state": "the surface after the step", "is": "a minimum", "stiff_vibrations_per_cm": [1432, 1440, 2997, 3078, 3100, 3674], "bonded_neighbours_Å": {"Al112": "O98 1.74, O105 2.02, C113 1.95"}, "bader_charges_e": {"Al112": 1.72}, "moments_muB": {"cell": 1.0, "Al112": 0.47, "H109": 0.26}, "gap_eV": {"r²SCAN+rVV10": 2.15, "HSE06-D3(BJ)": 2.53}, "band_edges_from_the_vacuum_eV": {"r²SCAN+rVV10": {"highest_filled": -4.5, "lowest_empty": -2.34}, "HSE06-D3(BJ)": {"highest_filled": -4.82, "lowest_empty": -2.29}}, "dipole_e_Å": -0.13}, {"state": "the leaving gas", "is": "a molecule of HCl", "lengths_Å": {"H118–Cl117": 1.28}, "stiff_vibrations_per_cm": [2976], "bonded_neighbours_Å": {"Cl117": "H118 1.28", "H118": "Cl117 1.28"}, "bader_charges_e": {"Cl117": -0.3, "H118": 0.3}, "homo_lumo_gap_eV": {"r²SCAN+rVV10": 7.79, "HSE06-D3(BJ)": 8.3}}]}, "structures": {"about": "Positions in Å of the reacting groups and the atoms that hold them, with the vacuum along +z. The slab is periodic in its plane, so two bonded atoms may be printed a cell apart. The minima and saddles are r²SCAN+rVV10's.", "the path's start": "O98 1.62 11.29 13.83; O105 4.58 11.37 14.03; Al112 2.89 11.36 15.01; C113 3.12 9.85 16.19; Cl117 2.99 13.33 15.87; H118 2.68 16.68 15.88", "the saddle": "O98 1.62 11.26 13.86; O105 4.57 11.41 14.05; Al112 2.86 11.54 15.05; C113 3.16 10.14 16.37; Cl117 3.75 14.10 15.56; H118 4.51 15.28 15.65", "the path's end": "O98 1.61 11.24 13.84; O105 4.56 11.63 14.14; Al112 2.75 11.80 15.04; C113 3.13 10.56 16.50; Cl117 4.89 15.35 15.43; H118 5.68 16.28 15.00"}, "run_times": ["search for the lowest product with the learned potential PET-MAD and D3(BJ), 2 runs (118 to 122 atoms): 448 to 595 s each on 16 vCPUs (AMD EPYC).", "first guesses at the step's saddles with the learned potential PET-MAD and D3(BJ) (122 atoms): 527 s on 16 vCPUs (AMD EPYC).", "relaxations with a learned potential, and not DFT (117 atoms): 47 s on one shared H100.", "checks of the proposed structures with the learned potential PET-MAD and D3(BJ) (122 atoms): 39 s on 8 vCPUs (Intel Xeon).", "r²SCAN+rVV10 relaxation in VASP, with the learned potential PET-MAD choosing the steps (112 atoms): 765 s on 16 vCPUs (AMD EPYC).", "r²SCAN+rVV10 single point in VASP, after a rough start in RPBE, 15 runs (112 to 118 atoms): 230 to 819 s each on 32 vCPUs (AMD EPYC, Intel Xeon).", "r²SCAN+rVV10 relaxation of a molecule in VASP, with the learned potential PET-MAD choosing the steps, 3 runs (1 to 10 atoms): 48 to 507 s each on 8 vCPUs (AMD EPYC).", "r²SCAN+rVV10 single point of a molecule in VASP, after a rough start in RPBE, 3 runs (1 to 10 atoms): 72 to 142 s each on 8 vCPUs (AMD EPYC, Intel Xeon).", "r²SCAN+rVV10 relaxation in VASP, with the learned potential PET-MAD choosing the steps, 10 runs (116 to 117 atoms): 294 to 14,186 s each on 32 vCPUs (AMD EPYC, Intel Xeon).", "r²SCAN+rVV10 search for saddles and their ends in VASP, with the learned potential PET-MAD choosing the steps (118 atoms): 23,110 s on 32 vCPUs (Intel Xeon).", "rev-vdW-DF2 single point of a molecule in VASP, after a rough start in RPBE, 2 runs (1 to 2 atoms): 39 to 63 s each on 8 vCPUs (AMD EPYC, Intel Xeon).", "RPBE single point of a molecule in VASP, after a rough start in RPBE, 2 runs (1 to 2 atoms): 21 to 33 s each on 8 vCPUs (AMD EPYC, Intel Xeon).", "HSE06-D3(BJ) single point of a molecule in VASP, after a rough start in RPBE, 2 runs (1 to 2 atoms): 25 to 40 s each on 8 vCPUs (AMD EPYC, Intel Xeon).", "rev-vdW-DF2 single point in VASP, after a rough start in RPBE, 5 runs (116 to 118 atoms): 206 to 1,231 s each on 16 vCPUs (AMD EPYC, Intel Xeon).", "RPBE single point in VASP, after a rough start in RPBE, 5 runs (116 to 118 atoms): 162 to 269 s each on 16 vCPUs (AMD EPYC, Intel Xeon).", "HSE06-D3(BJ) single point in VASP, after a rough start in RPBE, 5 runs (116 to 118 atoms): 446 to 872 s each on 32 vCPUs (AMD EPYC, Intel Xeon).", "r²SCAN+rVV10 force constants by finite differences in VASP, 5 runs (116 to 118 atoms): 6,929 to 8,303 s each on 32 vCPUs (AMD EPYC).", "r²SCAN+rVV10 force constants by finite differences in VASP, 2 runs (1 to 2 atoms): 332 to 353 s each on 8 vCPUs (AMD EPYC)."]}